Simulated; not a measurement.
{"formula": "Ba2Fe2O5", "space_group": "Imma", "property": "relaxed structure and formation energy", "method": {"name": "r²SCAN+U (U = 2.5 eV on Fe)", "program": "dft", "known_error": "On oxides and halides with a U in our tests, it missed measured formation enthalpies by 0.03 eV per atom and volumes by 1% on average. Its competing phases and elements may have used one too. Put on one zero, their energies agreed within 0.13 meV per atom in nine of ten, but about one magnetic run in fifty ended in another state."}, "notes": ["The hull is built from a list of measured and predicted phases of these elements, in the same method. Most of those were relaxed by a learned potential and then loosely by DFT, which in a few left the potential's cell as it was.", "The energies of the metals with a U, and of O₂, F₂ and Cl₂, each have a shift that is fitted to measured formation enthalpies.", "A label such as Fe1 counts that element's sites, in the structure's order.", "The formation energy is relative to bcc Ba, Fe's fitted energy and O₂'s fitted energy.", "Its gap is called direct or indirect in the zone of the magnetic cell, which is twice as large as the crystal's primitive cell and folds its bands.", "In our tests on oxides, the gap in r²SCAN with a U missed measured ones by 0.5 eV on average, and was about as often too wide as too narrow.", "r²SCAN+U can choose the wrong magnetic order, or give one to a crystal that really has none."], "values": {"formation_energy_eV_per_atom": -2.343, "energy_above_hull_meV_per_atom": 22, "band_gap_eV": 2.22, "gap_is_direct": true, "least_direct_gap_eV": 2.22, "density_g_per_cm3": 5.85, "volume_Å3_per_atom": 14.72, "magnetic_order": "antiferromagnetic", "kind_of_order_is_decided_in_this_method": true, "net_moment_μB_per_formula_unit": 0.0, "dimensions_of_bonding": 3, "is_polar": false, "nearest_neighbours_Å": {"Fe–O": 1.86, "Ba–O": 2.64}, "neighbours": {"Ba": "9 O at 2.64 to 2.93 Å [1 more O at 3.28 Å]", "Fe1": "6 O (4 at 2.07 and 2 at 2.16 Å) [FeO₆ octahedron]", "Fe2": "4 O at 1.86 Å [FeO₄, with angles of 102, 103 and 140°]", "O1": "2 Fe at 1.86 Å (180° apart) and 4 Ba at 2.93 Å", "O2": "2 Fe at 2.07 Å (173° apart) and 4 Ba (2 at 2.67 and 2 at 2.82 Å)", "O3": "2 Fe at 1.86 and 2.16 Å (151° apart) and 3 Ba (1 at 2.64 and 2 at 2.93 Å)"}, "shortest_distances_of_other_pairs_Å": {"Ba–Fe": 3.35, "Ba–Ba": 3.61, "Fe–Fe": 3.71}, "lowest_mixture_of_other_formulas": [{"formula": "Ba3Fe2O6", "space_group": "I4/mmm", "share_of_atoms": 0.611, "formation_energy_eV_per_atom": -2.464, "structure_is_by_analogy": true}, {"formula": "BaFe2O4", "space_group": "Cmc2_1", "share_of_atoms": 0.389, "formation_energy_eV_per_atom": -2.172, "structure_is_from": "the Materials Project"}], "energy_above_that_mixture_meV_per_atom": 7}, "structure": {"cell": {"a": 5.795, "b": 15.535, "c": 5.885}, "sites": [["Ba", "8h", 0, 0.1163, 0.5003], ["Fe", "4a", 0, 0, 0], ["Fe", "4e", 0, 0.25, 0.0528], ["O", "4c", 0.25, 0.25, 0.25], ["O", "8g", 0.25, 0.0078, 0.25], ["O", "8h", 0, 0.1375, 0.9451]], "relaxed_in": "r²SCAN+U (U = 2.5 eV on Fe)", "before_relaxation": {"source": "a calculated one from the Materials Project", "space_group": "Ima2", "cell": {"a": 16.395, "b": 5.916, "c": 5.807}, "sites": [["Ba", "8c", 0.1122, 0.0097, 0], ["Fe", "4a", 0, 0, 0.4972], ["Fe", "4b", 0.25, 0.5692, 0.0258], ["O", "4b", 0.25, 0.6594, 0.3436], ["O", "8c", 0.0043, 0.7473, 0.2487], ["O", "8c", 0.1405, 0.037, 0.4874]]}}, "notes_on_the_results": {"notes": ["DFT reaches this structure both by itself and after a learned potential has taken the relaxation's first steps. No distortion of lower symmetry was looked for, except any that an order of spins or orbitals brings, so the crystal may be unstable against one.", "The crystal's relaxation began in space group Ima2 with 18 atoms in the primitive cell, and ended within 0.03 Å of the higher symmetry of space group Imma.", "Through its 9 O, Ba shares faces with 3 Ba and 3 Fe, edges with 3 Ba and 4 Fe, and corners with 8 Ba and 1 Fe. Through its 6 O, Fe1 shares faces with 6 Ba, edges with 2 Ba, and corners with 6 Fe (Fe–O–Fe 151 to 173°). Through its 4 O, Fe2 shares edges with 6 Ba, and corners with 2 Ba and 4 Fe (Fe–O–Fe 151 to 180°).", "The crystal lies 22 meV per atom above another structure of this formula, one from the Materials Project in space group P2_1/c. That structure has a formation energy of −2.365 eV per atom and 15.1 Å³ per atom, and is listed with 126 atoms in its primitive cell. On its own mesh of k-points, that structure's gap is 2.2 eV in r²SCAN+U (a full calculation may find another magnetic order, and a gap that differs by about 1 eV).", "Occupations of the d shells' natural orbitals, out of 1 for each spin, with U = 2.5 eV on Fe: Fe1, majority 1.00 × 3, 0.99 × 2 and minority 0.29, 0.24, 0.11, 0.10 × 2; Fe2, majority 0.99 × 3, 0.98, 0.97 and minority 0.28, 0.24, 0.21, 0.16, 0.13."]}, "run_times": {"relaxation_and_ground_state": ["The learned potential PET-OMat, first guess at the structure, which DFT may not use (18 atoms): 8 s on 4 vCPUs (Intel Xeon).", "r²SCAN+U single point, 7 runs (18 atoms): from 19 s (64 k-points, light settings) to 43 s (64 k-points, spin-polarised, light settings) on 4 vCPUs (AMD EPYC), summing to 3.5 min.", "r²SCAN+U single point, 12 runs (spin-polarised): from 8 s (18 atoms, 64 k-points, light settings) to 36 s (18 atoms, 192 k-points) on 16 vCPUs (AMD EPYC), summing to 4.4 min.", "r²SCAN+U relaxation, 6 runs (spin-polarised): from 20 s (18 atoms, 32 k-points, 7 steps) to 49 s (36 atoms, 18 k-points, 7 steps) on 16 vCPUs (AMD EPYC), summing to 3.5 min.", "r²SCAN+U single point with band energies, 3 runs (36 atoms, 80 k-points, spin-polarised): from 57 s (bands at 17 k-points) to 1.9 min (bands at 48 k-points) on 16 vCPUs (AMD EPYC), summing to 4.0 min.", "Together these used 3.4 vCPU-hours."]}}